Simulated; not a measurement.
{"formula": "Zn(VO)2(PO4)2", "space_group": "Fdd2", "property": "a calculation that gave no result", "of": {"calculation": "magnetocrystalline anisotropy", "settings": {"functional": "r2SCAN", "self-consistent": false}}, "method": {"name": "magnetocrystalline anisotropy, for the crystal as relaxed in r²SCAN+U (U = 1 eV on V)", "program": "dft"}, "notes": ["The remaining notes are on the crystal's structure and ground state.", "r²SCAN+U can choose the wrong magnetic order, or give one to a crystal that really has none.", "A U can give moments to a compound with one d electron that really has none, as it does the metal SrVO₃, and VO₂, whose ions really pair."], "caution": "The crystal's structure or ground state is in some doubt; see the notes after the results.", "structure": {"cell": {"a": 11.126, "b": 15.916, "c": 7.129}, "sites": [["Zn", "8a", 0, 0, 0], ["V", "16b", 0.1091, 0.115, 0.6254], ["P", "16b", 0.0056, 0.2927, 0.5087], ["O", "16b", 0.0091, 0.4185, 1.0098], ["O", "16b", 0.0082, 0.1401, 0.8566], ["O", "16b", 0.0194, 0.339, 0.6935], ["O", "16b", 0.1136, 0.2339, 0.4686], ["O", "16b", 0.1103, 0.2625, 0.0299]], "relaxed_in": "r²SCAN+U (U = 1 eV on V)", "starting_structure": "a calculated one from the Alexandria database"}, "ground_state": {"method": "r²SCAN+U", "program": "dft", "energy_above_hull_meV_per_atom": 54, "magnetic_order": "ferromagnetic", "kind_of_order_is_decided_in_this_method": false}, "notes_on_the_results": {"notes": ["The anisotropy is not settled, since the spins' response to spin–orbit coupling could not be solved in second variation. Self-consistent runs, which don't need that response, weren't made.", "The remaining notes are on the crystal's structure and ground state.", "The magnetic order is undecided, since the lowest states are too close to rank with confidence."]}, "run_times": {"this_calculation": ["r²SCAN single point with force-theorem magnetic anisotropy, stopped by an error (30 atoms, 32 k-points, spin-polarised): 63 s on 16 vCPUs (AMD EPYC).", "r²SCAN single point (30 atoms, 32 k-points, spin-polarised): 70 s on 4 vCPUs (AMD EPYC).", "pymatgen, Ewald sums of magnetic dipoles: 1 s on 4 vCPUs (AMD EPYC).", "Together these used 22 vCPU-minutes."]}}